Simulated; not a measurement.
{"formula": "Mo3Pd2N", "space_group": "P4_132", "property": "vacancy", "of": {"defect": "N vacancy", "charge": 0}, "method": {"name": "r²SCAN supercell, relaxed in a fixed cell", "program": "dft", "known_error": "In 25 pure metals the vacancy's energy was 0.3 eV from the measured one on average and up to 1.1 eV off; no alloy or metallic compound was checked, and of magnetic compounds only two oxides, whose O vacancies were 0.3 and 0.9 eV too high."}, "notes": ["It is in a supercell of 48 atoms that repeats every 9.6 Å.", "In the compound the chemical potential of N is at most its element's, and wherever it is lower, the vacancy costs less by as much."], "structure": {"cell": {"a": 6.823}, "sites": [["Mo", "12d", 0.125, 0.2019, 0.4519], ["Pd", "8c", 0.0601, 0.0601, 0.0601], ["N", "4a", 0.375, 0.375, 0.375]], "relaxed_in": "r²SCAN", "starting_structure": "a measured one from the Crystallography Open Database"}, "values": {"formation_energy_with_its_atom_put_in_its_element_eV": 2.81, "the_same_with_no_atom_moved_eV": 2.92, "element_as": "N₂ molecules", "change_of_net_moment_muB": 0.0}, "ground_state": {"method": "r²SCAN", "program": "dft", "energy_above_hull_meV_per_atom": 0, "magnetic_order": "none"}, "notes_on_the_results": {"notes": ["Relaxing moves the nearest atoms: 6 Mo by 0.06 Å inwards.", "A learned potential (PET-OMat) gave DFT its first guess, and found no other low minimum by pushing the atoms around this vacancy."]}, "run_times": {"this_property": ["The learned potential PET-OMat, relaxations of a supercell with a vacancy (47 atoms, 1 defect position): 27 s on 16 vCPUs (Intel Xeon).", "r²SCAN relaxation in a fixed cell, 2 runs (3×3×3 k-mesh): 20 s (48 atoms, 4 steps) and 40 s (47 atoms, 5 steps) on 16 vCPUs (Intel Xeon).", "r²SCAN single point, 4 runs: from 16 s (24 atoms, 432 k-points) to 82 s (47 atoms, 6×6×6 k-mesh) on 16 vCPUs, summing to 2.8 min.", "r²SCAN single point, 2 runs: 32 s (24 atoms, 54 k-points) and 93 s (47 atoms, 3×3×3 k-mesh) on 4 vCPUs (Intel Xeon).", "Together these used 77 vCPU-minutes.", "Its runs, timed or not, include those on the perfect crystal, but not any shared ones behind its element's energy."]}}